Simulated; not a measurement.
{"formula": "Y8NiTe4Se3", "space_group": "R-3m", "property": "relaxed structure and formation energy", "method": {"name": "r²SCAN+rVV10", "program": "dft"}, "notes": ["A learned potential took the relaxation's first steps, and DFT finished it. No distortion of lower symmetry was looked for, except any that an order of spins or orbitals brings, so the crystal may be unstable against one.", "The values with spin–orbit coupling rest on a further run, with no atom moved. All the others leave it out.", "The hull is built from a list of measured and predicted phases of these elements, in the same method. Most of those were relaxed by a learned potential and then loosely by DFT, which in a few left the potential's cell as it was.", "In our tests the cohesive energies of 22 transition metals missed by 0.4 eV per atom on average, and a compound carries its elements' errors in proportion.", "The states at the Fermi level are averaged over about 0.1 eV.", "A label such as Y1 counts that element's sites, in the structure's order.", "Our list of phases has no other structure of this formula, so none was compared."], "structure": {"cell": {"a": 8.35, "c": 20.987}, "sites": [["Y", "6c", 0, 0, 0.2583], ["Y", "18h", 0.1542, 0.8458, 0.071], ["Ni", "3a", 0, 0, 0], ["Te", "3b", 0, 0, 0.5], ["Te", "9d", 0.5, 0, 0.5], ["Se", "9e", 0.5, 0, 0]], "relaxed_in": "r²SCAN+rVV10", "before_relaxation": {"source": "a calculated one from the Alexandria database", "space_group": "R-3m", "cell": {"a": 8.402, "c": 21.108}, "sites": [["Y", "6c", 0, 0, 0.2587], ["Y", "18h", 0.1551, 0.8449, 0.0713], ["Ni", "3a", 0, 0, 0], ["Te", "3b", 0, 0, 0.5], ["Te", "9d", 0.5, 0, 0.5], ["Se", "9e", 0.5, 0, 0]]}}, "values": {"formation_energy_eV_per_atom": -1.633, "energy_above_hull_meV_per_atom": 15, "cohesive_energy_eV_per_atom": 5.24, "band_gap_eV": 0.0, "states_at_fermi_level_per_eV_per_atom": 0.35, "unenhanced_sommerfeld_coefficient_mJ_per_K2_per_mol_of_atoms": 0.82, "density_g_per_cm3": 5.96, "volume_Å3_per_atom": 26.4, "magnetic_order": "none", "formation_energy_with_spin_orbit_eV_per_atom": -1.628, "band_gap_with_spin_orbit_eV": 0.0, "states_at_fermi_level_with_spin_orbit_per_eV_per_atom": 0.35, "dimensions_of_bonding": 3, "is_polar": false, "nearest_neighbours_Å": {"Y–Ni": 2.68, "Y–Se": 2.88, "Y–Te": 3.07}, "neighbours": {"Y1": "3 Se at 2.88 Å and 3 Te at 3.08 Å [YSe₃Te₃ octahedron, angles 85 to 93°]", "Y2": "1 Ni at 2.68 Å, 2 Se at 2.92 Å and 3 Te (2 at 3.07 and 1 at 3.28 Å)", "Ni": "6 Y at 2.68 Å [octahedron]", "Te1": "6 Y at 3.28 Å", "Te2": "6 Y (4 at 3.07 and 2 at 3.08 Å)", "Se": "6 Y (2 at 2.88 and 4 at 2.92 Å)"}, "shortest_distances_of_other_pairs_Å": {"Y–Y": 3.72}, "lowest_mixture_of_other_formulas": [{"formula": "Y6NiTe5", "space_group": "C2/m", "share_of_atoms": 0.45, "formation_energy_eV_per_atom": -1.422, "structure_is_by_analogy": true}, {"formula": "Y6NiSe5", "space_group": "C2/m", "share_of_atoms": 0.3, "formation_energy_eV_per_atom": -1.818, "structure_is_from": "Alexandria"}, {"formula": "Y2TeSe", "space_group": "P6_3/mmc", "share_of_atoms": 0.25, "formation_energy_eV_per_atom": -1.85, "structure_is_by_analogy": true}], "energy_above_that_mixture_meV_per_atom": 15}, "notes_on_the_results": {"notes": ["Through its 3 Te and 3 Se, Y1 shares edges with 12 Y, and corners with 6 Y (Y–Se/Te–Y 180°). Through its 3 Te and 2 Se, Y2 shares edges with 8 Y, and corners with 9 Y (Y–Se/Te–Y 78 to 180°). That count leaves out Ni.", "The formation energy is relative to hcp Y (ferromagnetic in r²SCAN+rVV10, unlike the real metal; the moments lower that metal by about 40 meV per Y atom), ferromagnetic fcc Ni, trigonal Te and trigonal Se.", "The relaxed crystal is itself among the listed phases, one from Alexandria.", "No lower state came from starting with parallel spins. The first, coarse run had moments, which died in the relaxation."], "on_the_method": {"known_error": "On compounds with a large volume per atom in our tests, it missed measured formation enthalpies by 0.06 eV per atom and volumes by 1.7% on average. Its competing phases and elements may have used any of our builds. Put on one zero, their energies agreed within 0.13 meV per atom in nine of ten, but about one magnetic run in fifty ended in another state."}}, "run_times": {"relaxation_and_ground_state": ["The learned potential PET-OMat, first guess at the structure, which DFT may not use (16 atoms): 8 s on 4 vCPUs (AMD EPYC).", "r²SCAN+rVV10 single point, 2 runs (16 atoms): 17 s (108 k-points, light settings) and 58 s (3×3×3 k-mesh, spin-polarised) on 4 vCPUs (AMD EPYC).", "r²SCAN+rVV10 single point, 3 runs (16 atoms): from 11 s (108 k-points, spin-polarised, light settings) to 19 s (8×8×8 k-mesh) on 16 vCPUs (AMD EPYC), summing to 43 s.", "r²SCAN+rVV10 relaxation, 2 runs (16 atoms, 98 k-points, spin-polarised, 5 steps): 25 to 35 s each on 16 vCPUs (AMD EPYC).", "r²SCAN+rVV10 single point with band energies (16 atoms, 5×5×5 k-mesh, bands at 65 k-points): 18 s on 16 vCPUs (AMD EPYC).", "r²SCAN+rVV10 single point with density of states (16 atoms, 4×4×4 k-mesh, 8×8×8 k-mesh for the density of states): 14 s on 16 vCPUs (AMD EPYC).", "r²SCAN+rVV10+SOC single point with density of states (16 atoms, 4×4×4 k-mesh, 8×8×8 k-mesh for the density of states): 45 s on 16 vCPUs (AMD EPYC).", "Together these used 54 vCPU-minutes."]}}